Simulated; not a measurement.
{"formula": "Rb4Y3ScS8", "space_group": "R-3m", "property": "relaxed structure and formation energy", "method": {"name": "r²SCAN+rVV10", "program": "dft"}, "notes": ["A learned potential took the relaxation's first steps, and DFT finished it. No distortion of lower symmetry was looked for, except any that an order of spins or orbitals brings, so the crystal may be unstable against one.", "The hull is built from a list of measured and predicted phases of these elements, in the same method. Most of those were relaxed by a learned potential and then loosely by DFT, which in a few left the potential's cell as it was.", "In our tests the cohesive energies of 22 transition metals missed by 0.4 eV per atom on average, and a compound carries its elements' errors in proportion.", "A label such as Rb1 counts that element's sites, in the structure's order.", "Our list of phases has no other structure of this formula, so none was compared.", "The gap in r²SCAN+rVV10 is typically 20 to 30% too narrow, by our tests."], "caution": "Some of these results are doubtful; see the notes after them.", "values": {"formation_energy_eV_per_atom": -2.134, "energy_above_hull_meV_per_atom": 9, "cohesive_energy_eV_per_atom": 4.96, "band_gap_eV": 2.42, "density_g_per_cm3": 3.6, "volume_Å3_per_atom": 26.24, "magnetic_order": "none", "dimensions_of_bonding": 3, "is_polar": false, "nearest_neighbours_Å": {"Sc–S": 2.66, "Y–S": 2.74, "Rb–S": 3.27}, "neighbours": {"Rb1": "6 S at 3.35 Å [RbS₆ octahedron, angles 76 to 104°]", "Rb2": "6 S at 3.27 Å", "Y": "6 S (2 at 2.74 and 4 at 2.75 Å) [YS₆ octahedron, angles 83 to 97°]", "Sc": "6 S at 2.66 Å [ScS₆ octahedron, angles 87 to 93°]", "S1": "3 Y at 2.74 Å and 3 Rb at 3.27 Å", "S2": "1 Sc at 2.66 Å, 2 Y at 2.75 Å and 3 Rb (2 at 3.27 and 1 at 3.35 Å)"}, "shortest_distances_of_other_pairs_Å": {"Rb–Rb": 3.99, "Y–Y": 3.99, "Y–Sc": 3.99}, "lowest_mixture_of_other_formulas": [{"formula": "RbYS2", "space_group": "R-3m", "share_of_atoms": 0.75, "formation_energy_eV_per_atom": -2.182, "structure_is_from": "the Materials Project"}, {"formula": "RbScS2", "space_group": "R-3m", "share_of_atoms": 0.25, "formation_energy_eV_per_atom": -2.024}], "energy_above_that_mixture_meV_per_atom": 9}, "structure": {"cell": {"a": 7.988, "c": 22.795}, "sites": [["Rb", "3a", 0, 0, 0], ["Rb", "9e", 0.5, 0, 0], ["Y", "9d", 0.5, 0, 0.5], ["Sc", "3b", 0, 0, 0.5], ["S", "6c", 0, 0, 0.2318], ["S", "18h", 0.1611, 0.8389, 0.5634]], "relaxed_in": "r²SCAN+rVV10", "before_relaxation": {"source": "a calculated one from the Alexandria database", "space_group": "R-3m", "cell": {"a": 8.067, "c": 23.01}, "sites": [["Rb", "3a", 0, 0, 0], ["Rb", "9e", 0.5, 0, 0], ["Y", "9d", 0.5, 0, 0.5], ["Sc", "3b", 0, 0, 0.5], ["S", "6c", 0, 0, 0.2313], ["S", "18h", 0.1611, 0.8389, 0.5629]]}}, "notes_on_the_results": {"notes": ["Through its 6 S, Y shares edges with 4 Y and 2 Sc. Through its 6 S, Sc shares edges with 6 Y. That count leaves out Rb.", "The formation energy is relative to bcc Rb, hcp Y (ferromagnetic in r²SCAN+rVV10, unlike the real metal; the moments lower that metal by about 40 meV per Y atom), hcp Sc (ferromagnetic in r²SCAN+rVV10, unlike the real metal; the moments lower that metal by about 40 meV per Sc atom) and orthorhombic S₈.", "No moments survive from a start with parallel spins.", "Whether the band gap is direct is left open, since the calculated cell is nearly 4 copies of a smaller one, whose bands it folds together."], "on_the_method": {"known_error": "On compounds with a large volume per atom in our tests, it missed measured formation enthalpies by 0.06 eV per atom and volumes by 1.7% on average. Its competing phases and elements may have used any of our builds. Put on one zero, their energies agreed within 0.13 meV per atom in nine of ten, but about one magnetic run in fifty ended in another state."}}, "run_times": {"relaxation_and_ground_state": ["The learned potential PET-MAD, first guess at the structure, which DFT may not use (16 atoms): 14 s on 4 vCPUs (AMD EPYC).", "r²SCAN+rVV10 single point, 2 runs (16 atoms): 15 s (100 k-points) and 17 s (25 k-points, spin-polarised) on 4 vCPUs (AMD EPYC).", "r²SCAN+rVV10 relaxation (16 atoms, 25 k-points, 6 steps): 11 s on 16 vCPUs (AMD EPYC).", "r²SCAN+rVV10 single point with band energies (16 atoms, 25 k-points, bands at 38 k-points): 9 s on 16 vCPUs (AMD EPYC).", "r²SCAN+rVV10 single point with band energies (16 atoms, 25 k-points, bands at 3 k-points): 10 s on 4 vCPUs (AMD EPYC).", "Together these used 9.1 vCPU-minutes."]}}